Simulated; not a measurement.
{"formula": "SrRhIr2Ga4", "space_group": "R-3m", "property": "orbital make-up of the electronic states", "method": {"name": "r²SCAN, with Löwdin's projections of the states", "program": "our DFT code", "known_error": "In our tests on 61 crystals, our DFT code and VASP agreed within 0.05 eV on a centre and 1 point on a share nine times in ten, but another choice of orbitals often changes a share by 10 to 60% of itself, and typically moves a centre by 0.1 eV, or by 0.3 for an early metal's d and 0.7 for a metal's p."}, "notes": ["Our DFT code projects the states on free atoms' orbitals, made orthogonal by Löwdin's method, and our own script averages over energy, so counts and shares are approximate.", "A shell's centre is the mean energy of the middle 80% of its filled states, over all its element's atoms, and its marks are the means around their 10% and 90% points. Its count includes its share of the bonds, so a formally empty shell has one too.", "Energies are from the Fermi level, and states are counted down to −12 eV, or −17 for Ga 4s and Ga 4p. A shell may have gaps between its marks, so its centre is a mean and needn't be a level. Weight in a distant band can pull a mark far out, and the centre too.", "Densities of states are of both spins, and are converged to about 5%, except beside narrow peaks and in dips. Those at the Fermi level are averaged over about 0.1 eV, so beside a steep edge they take in its tail.", "The rest of the states lies in shells that aren't named, such as most elements' outer s, or in no orbital, as between the atoms. Most metals' empty p shells aren't projected on, so their neighbours' counts and shares take in part of that weight.", "The empty d shell of Sr is projected on for the shares, and not for the counts.", "The d shell of Sr is wide enough to take in part of the neighbours' states, so its weight at the Fermi level can be too high.", "These states are calculated without spin–orbit coupling, which would split Ir 5d."], "values": {"filled_shells": {"Rh 4d": {"electrons_per_atom": 8.4, "centre_eV": -3.06, "lower_mark_eV": -5.9, "upper_mark_eV": -1.3}, "Ir 5d": {"electrons_per_atom": 8.1, "centre_eV": -2.87, "lower_mark_eV": -5.3, "upper_mark_eV": -1.3}, "Ga 4s": {"electrons_per_atom": 1.1, "centre_eV": -7.12, "lower_mark_eV": -9.9, "upper_mark_eV": -2.6}, "Ga 4p": {"electrons_per_atom": 2.2, "centre_eV": -3.81, "lower_mark_eV": -8.2, "upper_mark_eV": -0.9}}, "states_at_the_fermi_level_per_eV_per_atom": 0.42, "mean_states_per_eV_per_atom_in_ranges_from_the_fermi_level": {"−1.5 to 0 eV": 0.44, "−0.3 to 0 eV": 0.28, "0 to 0.3 eV": 0.42, "0 to 1.5 eV": 0.4}, "shares_at_the_fermi_level_percent": {"Ir 5d": 31, "Ga 4p": 25, "Sr 4d": 20, "Rh 4d": 14, "Ga 4s": 4, "the rest": 6}, "states_at_the_fermi_level_per_eV_per_atom_of_its_element": {"Sr 4d": 0.68, "Rh 4d": 0.48, "Ir 5d": 0.52, "Ga 4s": 0.033, "Ga 4p": 0.21}}, "structure": {"cell": {"a": 4.225, "c": 27.51}, "sites": [["Sr", "3a", 0, 0, 0], ["Rh", "3b", 0, 0, 0.5], ["Ir", "6c", 0, 0, 0.2313], ["Ga", "6c", 0, 0, 0.1334], ["Ga", "6c", 0, 0, 0.4081]], "relaxed_in": "r²SCAN", "starting_structure": "a calculated one from the Alexandria database"}, "ground_state": {"method": "r²SCAN", "program": "our DFT code", "energy_above_hull_meV_per_atom": 62, "magnetic_order": "none"}, "notes_on_the_results": {"notes": ["Within 1.5 eV of the Fermi level the density of states, per eV and atom and averaged over about 0.1 eV, is highest (0.95) at the lower end of that range. Within 1.5 eV of the Fermi level it is lowest (0.23) at −0.25 eV."]}, "run_times": {"this_property": ["Our DFT code, r²SCAN single point with density of states, 2 runs (8 atoms, 10×10×10 k-mesh, 18×18×18 k-mesh for the density of states): 32 to 36 s each on 16 vCPUs (AMD EPYC).", "Of these, the runs added for the analysis of the shells (methods run: r²SCAN) used 8.5 vCPU-minutes.", "Of these, the runs added for the analysis of the Fermi level (methods run: r²SCAN) used 9.6 vCPU-minutes.", "A calculation may also rest on runs that weren't added for it."]}}